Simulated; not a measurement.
{"formula": "TaCoNi14", "space_group": "Amm2", "property": "magnetic ground state among collinear orders", "method": {"name": "r²SCAN", "program": "dft", "known_error": "On metals of V to Ni other than oxides and halides in our tests, it told rightly whether a magnet has a net moment or is an antiferromagnet in 82 of 96, made strong magnets' net moments 14% too large on average, and gave moments to 13 of 22 that have no magnetic order. Its competing phases and elements may have used any of our builds. Put on one zero, their energies agreed within 0.13 meV per atom in nine of ten, but about one magnetic run in fifty ended in another state."}, "notes": ["The moments are spins alone, and a site's is that within a sphere whose radius is about 0.4 of its atom's shortest bond.", "A label such as Ni1 counts that element's sites, in the structure's order.", "The values with spin–orbit coupling rest on a further run, with no atom moved and the spins started along c. All the others leave it out.", "Moments that are too large can reverse the polarisation's sign, as they do in iron.", "r²SCAN puts the magnetic metals Cr, Fe and Co too low in energy beside many of their compounds, so one that has been made can seem unstable, most of all where that element is among its competing phases.", "In our tests r²SCAN made most magnetic metals' net moments too large, a few by over half. A weak moment can be several times too large, and even a large one may not be real."], "caution": "Some of these results are doubtful; see the notes after them.", "values": {"magnetic_order": "ferromagnetic", "kind_of_order_is_decided_in_this_method": true, "net_moment_μB_per_formula_unit": 9.49, "magnetisation_T": 0.63, "site_moments_μB": {"Ta": -0.17, "Co": 1.55, "Ni1": 0.82, "Ni2": 0.74, "Ni3": 0.87, "Ni4": 0.55, "Ni5": 0.34, "Ni6": 0.8, "Ni7": 0.6}, "spin_polarisation_at_fermi_level_percent": -71, "with_spin_orbit": {"sizes_of_spin_moments_μB": {"Ta": 0.17, "Co": 1.55, "Ni": {"from": 0.35, "to": 0.88}}, "net_spin_moment_μB_per_formula_unit": 9.6}, "without_it_on_the_same_k_points": {"sizes_of_spin_moments_μB": {"Ta": 0.17, "Co": 1.55, "Ni": {"from": 0.35, "to": 0.88}}, "net_spin_moment_μB_per_formula_unit": 9.63}, "list_of_orders": [{"order": "parallel spins", "energy_meV_per_magnetic_atom": 0}, {"order": "spins opposed in none of the Ni1–Ni4 pairs at 2.46 Å, none of the Ni1–Ni7 pairs at 2.46 Å, none of the Ni4–Ni6 pairs at 2.46 Å, all of the Co–Ni3 pairs at 2.47 Å and none of the Ni6–Ni7 pairs at 2.48 Å", "energy_meV_per_magnetic_atom": 25}, {"order": "spins opposed in none of the Ni1–Ni4 pairs at 2.46 Å, none of the Ni1–Ni7 pairs at 2.46 Å, half of the Ni4–Ni6 pairs at 2.46 Å, none of the Co–Ni3 pairs at 2.47 Å and none of the Ni6–Ni7 pairs at 2.48 Å", "energy_meV_per_magnetic_atom": 38}, {"order": "spins opposed in all of the Ni1–Ni4 pairs at 2.46 Å, none of the Ni1–Ni7 pairs at 2.46 Å, none of the Ni4–Ni6 pairs at 2.46 Å, none of the Co–Ni3 pairs at 2.47 Å and none of the Ni6–Ni7 pairs at 2.48 Å (0.3 to 0.7 μB on Ni)", "energy_meV_per_magnetic_atom": 44}]}, "structure": {"cell": {"a": 8.16, "b": 4.979, "c": 8.631}, "sites": [["Ta", "2a", 0, 0, 0], ["Co", "2a", 0, 0, 0.4991], ["Ni", "2b", 0.5, 0, 0.3323], ["Ni", "2b", 0.5, 0, 0.8312], ["Ni", "4c", 0.2477, 0, 0.6638], ["Ni", "4c", 0.2551, 0, 0.1666], ["Ni", "4d", 0, 0.2477, 0.2502], ["Ni", "4e", 0.5, 0.2493, 0.5827], ["Ni", "8f", 0.2542, 0.2472, 0.4146]], "relaxed_in": "r²SCAN", "starting_structure": "a calculated one from the Alexandria database"}, "ground_state": {"method": "r²SCAN", "program": "dft", "energy_above_hull_meV_per_atom": 86}, "notes_on_the_results": {"notes": ["By their coarse meshes of k-points, the list's energies can be several meV off.", "The polarisation is averaged over about 0.1 eV, and is negative since it favours the minority spin.", "This is the lowest state found from 51 collinear starts. The list's distances and energies, per magnetic atom, are from rougher runs with fewer k-points, on the structure relaxed from parallel spins. With the two compared states relaxed and with the full k-points, the best other state lies 25 meV per magnetic atom higher. The list leaves out further states, from +47 up. The atoms that count as magnetic here are all of the Co and 6/7 of the Ni."]}}